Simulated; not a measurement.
{"formula": "LiFeN", "space_group": "Pnma", "property": "magnetocrystalline anisotropy and orbital moments", "method": {"name": "r²SCAN with spin–orbit coupling, by second variation with a local stand-in for r²SCAN's exchange–correlation kernel in the spins' response", "program": "dft", "known_error": "On insulators with first-row d³ or high-spin d⁵ ions in our tests, it missed the measured anisotropy by up to 0.35 meV per magnetic atom."}, "notes": ["These values belong to the calculated collinear order, which may well not be the real one, and another order would have others.", "In the calculated order, spins are opposed in half of the Fe–Fe pairs at 2.84 Å and in all at 2.92 Å. The real crystal's pattern can be another.", "Orbital moments are means over a site's atoms, within atomic spheres, in second variation, and positive where parallel to the atom's spin.", "The finest k-mesh has 512 points, with 151 empty bands and a smearing of 0.05 eV.", "The anisotropy is for 0 K, and includes the dipolar energy. We haven't tested the orbital moments against measurements.", "The remaining notes are on the crystal's structure and ground state.", "r²SCAN can choose the wrong magnetic order, or give one to a crystal that really has none."], "caution": "The crystal's structure or ground state is in some doubt; see the notes after the results.", "structure": {"cell": {"a": 9.939, "b": 2.919, "c": 4.649}, "sites": [["Li", "4c", 0.0481, 0.25, 0.1914], ["Fe", "4c", 0.2128, 0.25, 0.7494], ["N", "4c", 0.3539, 0.25, 0.4596]], "relaxed_in": "r²SCAN", "starting_structure": "a calculated one from the Materials Project"}, "values": {"anisotropy_constant_MJ_per_m3": 0.53, "anisotropy_energy_meV_per_magnetic_atom": 0.11, "easy_axis": "b", "hard_axis": "a", "direction_is_clear_of_the_known_error": false, "orbital_moments_μB": {"spins along b": {"Fe": 0.035}, "spins along c": {"Fe": 0.028}}}, "ground_state": {"method": "r²SCAN", "program": "dft", "energy_above_hull_meV_per_atom": 17, "magnetic_order": "antiferromagnetic"}, "notes_on_the_results": {"notes": ["Spin–orbit coupling is added to the collinear state by second variation. In r²SCAN the spin moments within atomic spheres are Fe ±2.73 μB. Without spin–orbit coupling, and on a rough k-mesh, the gap is about 0.4 eV.", "The easiest direction comes out as b. Spins along c cost 0.111 meV per magnetic atom more, and along a, the hardest, 0.166. The barrier between the first two is K = 0.53 MJ/m³. In our tests on insulators semilocal functionals have missed by as much as this K, so which direction is easiest is in some doubt. The order has less symmetry than the crystal, and these directions are for one of its domains.", "In meV per magnetic atom, the energy along c less that along b is made of +0.183 from spin–orbit coupling in second variation and −0.072 from the dipolar fields of every atom's moment, an anion's too (without a sample's shape). Half the change in each element's spin–orbit energy is Li +0.000, Fe +0.184, N −0.002. That splits what two elements cause together equally between them, and would add up to the first part if second order were exact.", "The remaining notes are on the crystal's structure and ground state.", "The crystal's relaxation moved far from the starting structure.", "The crystal lies 17 meV per atom above another structure of this formula, one from Alexandria in space group Pmn2_1.", "In its magnetic order, a distortion strains the crystal by up to 0.8% and shifts atoms by up to 0.03 Å, which is averaged out in the structure that is given.", "Without a U, the gap in r²SCAN of a compound with moments on an open d shell can be several times too narrow."]}, "run_times": {"this_property": ["r²SCAN single point with force-theorem magnetic anisotropy, 2 runs (24 atoms, 64 k-points, spin-polarised): 63 s and 5.5 min (512-point k-mesh for the non-self-consistent bands) on 16 vCPUs (Intel Xeon).", "pymatgen, Ewald sums of magnetic dipoles: 2 s on 4 vCPUs (AMD EPYC).", "Together these used 1.7 vCPU-hours."]}}